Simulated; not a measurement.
{"material": "amorphous SiO₂/largely crystalline HfO₂ with an oxide layer of 75% Ti and 25% Te", "family": "dipole layers between amorphous silica and largely crystalline hafnia", "design": {"dopant": "Ti", "codopant": "Te", "share": 25}, "added_cations_1e14_per_cm2": {"Te": 1.81, "Ti": 5.44}, "method": "Learned potentials made this structure. NEP89 quenched the two films, and PET-MAD relaxed them, and then, with every mass set to 25 u, melted the middle of the stack at 5000 K, held it at 3200 K for 4.5 ps, cooled it to 1400 K in 9 ps and then to 100 K, and relaxed it. r²SCAN at 500 eV (PAW, Γ point, dipole correction) then relaxed it for up to 12 steps, towards 0.12 eV/Å. Atoms tagged 0 stayed where the potentials put them, and those tagged 2 moved as one body. The undoped stacks' and crystalline oxides' values were calculated beforehand in the DFT code, with the same PAW files. A threshold shift is the vacuum step of a blank, which is the same stack with a layer of HfO₂, less this stack's.", "check_against_measurements": "This method missed its check: for six elements, differences between mean shifts were 0.32 V off, where 0.25 was allowed and predicting no change gives 0.44. That supports a large change's direction, and not its size. The other quantities are unchecked. No measured shift was compared for Te. Measured with Ti alone, in other stacks: about +0.25 V for 1 nm of its oxide (Maeng et al., Applied Physics Letters 96, 082905, 2010).", "limits": "There is no silicon channel, gate metal or fixed charge, and the layer was put at the interface by hand. The potentials have no explicit long-range electrostatics. PET-MAD's energies favour large dipoles more than r²SCAN's do, so it probably exaggerates differences between layers. The slab's free faces can set its gap. The melt's height is fixed by an assumed volume for each oxide, which the added thickness mostly repeats.", "note": "This is one small glass. Its step scatters from glass to glass by 0.6 to 1.2 V, depending on the layer, so only the mean of many is a prediction. A state's shares are as the DFT code divides it among the atoms, and another division would give other shares.", "zero_of_the_shifts": "The blank only adds HfO₂ to HfO₂, which should shift nothing, yet its vacuum step lies 0.26 ± 0.05 V from that of the stack with no layer, for an unknown cause. So the zero of these shifts is unsure by about that much, and those from the blank were mostly more negative than the measured ones.", "threshold_shift_of_all_cells_V": {"mean": -0.373, "standard_error": 0.063, "cells": 126, "mean_from_the_stack_with_no_layer": -0.104}, "r2SCAN": {"vacuum_step_hafnia_less_silica_eV": -1.435, "slab_gap_eV": 2.967, "highest_filled_state_shares": {"O": 0.95, "Si": 0.0, "Hf": 0.05, "Te": 0.0, "Ti": 0.0}, "lowest_empty_state_shares": {"O": 0.2, "Si": 0.0, "Hf": 0.03, "Te": 0.0, "Ti": 0.77}, "threshold_shift_V": -0.245, "largest_force_left_eV_per_angstrom": 0.108, "dopants": {"Te": {"effective_coordination_number": 3.1, "oxygen_bond_angstrom": 1.907, "share_of_its_oxygens_on_Si": 0.57, "share_of_its_oxygens_on_Hf": 0.43}, "Ti": {"effective_coordination_number": 4.51, "oxygen_bond_angstrom": 1.881, "share_of_its_oxygens_on_Si": 0.5, "share_of_its_oxygens_on_Hf": 0.36}}, "Si_O_Si_bridges": 38, "oxygens_on_one_Si": 20, "O_O_bonds": 0}, "structure_from_the_learned_potentials": {"cell_angstrom": [10.5, 10.5, 29.0], "elements": "O O Si O O Si O Si Si O O O Si O O O O O O O O O O Si O O O O O Si Si O Si Si O O O O Si O O O O Si Si O Si Si Si O O Si Si O Si O O O Si O O O Si O Si O O Si O O O Si O O Hf O O O Hf O Hf O O O O O O Hf O O Hf O O O O O Hf O Hf O Hf O Hf O Hf Hf O Hf Hf Hf O Hf O O Hf O O Hf O Hf O Hf O O O O O O O O Hf Hf O Hf O O O O Hf O Hf O O O O Te Ti Ti O Ti O O Ti O O Ti O Te O Ti O O O O O O O O", "tags": "101110010000011110111100011001100101111000100010100000101101001000011010121221211211122112111121122211222212222121212122112212211112111222211212111111111111111111111111", "positions_angstrom": [[6.947, 7.872, 11.439], [4.267, 9.809, 8.629], [1.224, 3.992, 10.719], [9.468, 3.681, 13.881], [5.45, 3.266, 12.603], [1.011, 0.326, 6.582], [6.202, 9.382, 6.708], [8.297, 0.2, 11.816], [4.406, 6.244, 7.05], [1.91, 1.123, 5.48], [3.037, 5.492, 7.441], [6.726, 3.792, 5.021], [10.164, 8.204, 6.469], [1.239, 6.832, 9.721], [0.16, 1.202, 10.423], [2.64, 7.719, 19.432], [7.727, 4.818, 12.174], [7.624, 4.59, 7.439], [2.636, 10.099, 18.739], [6.875, 10.312, 12.507], [2.988, 1.361, 9.747], [2.148, 9.738, 10.509], [8.337, 10.475, 7.699], [10.288, 6.881, 9.01], [7.386, 8.302, 8.747], [1.828, 4.048, 9.201], [8.431, 9.787, 10.481], [5.408, 3.419, 7.302], [9.9, 5.67, 8.004], [3.399, 8.719, 18.311], [6.483, 8.744, 12.781], [10.489, 1.35, 7.287], [3.357, 1.663, 6.007], [1.564, 6.85, 11.307], [8.288, 2.269, 6.367], [10.102, 3.718, 10.597], [3.099, 7.16, 11.757], [1.339, 5.294, 11.682], [7.988, 8.255, 10.229], [9.252, 4.658, 5.517], [2.946, 2.609, 7.288], [0.332, 9.541, 5.856], [5.1, 4.064, 16.089], [2.288, 4.052, 7.616], [7.985, 3.82, 6.049], [8.599, 2.178, 9.003], [9.438, 2.266, 10.383], [4.647, 9.438, 7.088], [2.825, 10.349, 9.151], [0.233, 6.815, 5.834], [1.908, 10.267, 7.806], [6.268, 4.406, 8.292], [8.918, 1.454, 7.605], [4.84, 5.424, 5.684], [10.1, 3.111, 15.27], [10.433, 8.205, 8.083], [9.573, 10.251, 12.672], [6.397, 3.922, 9.866], [7.622, 9.087, 7.362], [9.141, 7.11, 10.148], [4.16, 0.255, 6.235], [5.475, 5.844, 8.259], [8.339, 4.824, 13.729], [4.175, 7.852, 6.841], [10.364, 5.351, 6.472], [8.543, 8.26, 6.309], [1.026, 4.237, 6.615], [3.614, 7.655, 13.227], [3.995, 6.413, 14.21], [4.233, 2.712, 5.091], [8.352, 1.792, 11.513], [5.255, 3.833, 5.706], [5.696, 4.209, 20.24], [6.7, 0.715, 23.919], [9.783, 3.786, 18.615], [6.703, 4.214, 23.929], [1.449, 0.713, 23.92], [9.146, 1.231, 17.274], [2.744, 9.455, 23.551], [7.742, 7.936, 19.321], [6.609, 6.096, 19.798], [9.47, 2.463, 22.16], [5.568, 0.681, 20.431], [7.769, 6.78, 16.533], [10.24, 1.474, 15.103], [9.141, 7.715, 23.972], [6.748, 5.961, 21.967], [7.046, 4.835, 16.792], [2.891, 4.953, 16.928], [6.745, 9.464, 21.962], [1.582, 6.002, 19.865], [5.65, 5.754, 18.06], [0.657, 0.84, 20.325], [5.439, 7.614, 20.407], [6.749, 2.471, 21.965], [2.919, 8.105, 16.902], [4.333, 4.086, 18.166], [1.497, 5.959, 21.967], [2.747, 2.458, 23.553], [6.701, 7.716, 23.921], [6.278, 9.386, 19.717], [0.264, 5.756, 18.391], [7.996, 9.461, 23.546], [4.217, 9.457, 22.16], [0.083, 0.712, 22.446], [7.997, 2.461, 23.55], [7.092, 4.425, 14.711], [7.997, 5.962, 23.552], [2.745, 5.956, 23.555], [0.082, 7.712, 22.446], [3.89, 7.709, 23.977], [5.385, 2.759, 14.647], [3.895, 4.207, 23.979], [0.418, 4.16, 20.355], [5.331, 7.709, 22.45], [0.091, 7.659, 20.225], [4.219, 5.959, 22.167], [1.094, 9.508, 19.772], [1.448, 7.708, 23.922], [0.086, 4.212, 22.45], [1.252, 3.281, 15.235], [1.962, 2.544, 19.794], [9.141, 0.709, 23.971], [9.468, 9.463, 22.154], [4.968, 8.993, 18.305], [3.889, 0.704, 23.973], [1.499, 2.468, 21.966], [3.738, 2.334, 18.87], [1.537, 10.47, 15.981], [1.661, 0.532, 13.101], [1.472, 7.918, 15.639], [5.336, 4.211, 22.454], [0.553, 7.86, 12.069], [6.618, 2.333, 19.746], [8.51, 2.704, 19.64], [4.221, 2.461, 22.166], [1.495, 9.46, 21.964], [9.144, 4.21, 23.973], [5.33, 0.709, 22.447], [8.23, 5.383, 18.668], [9.415, 7.284, 18.314], [1.452, 4.211, 23.928], [10.378, 9.344, 18.134], [9.469, 5.962, 22.163], [10.157, 7.452, 16.466], [5.945, 4.722, 11.562], [1.816, 1.346, 14.814], [8.607, 7.685, 15.202], [0.872, 2.689, 18.214], [10.136, 10.434, 16.492], [2.913, 4.575, 19.622], [2.392, 8.528, 13.892], [1.824, 1.086, 11.152], [1.959, 2.868, 11.614], [9.231, 3.818, 16.501], [0.597, 9.379, 13.046], [6.968, 0.426, 18.487], [2.826, 4.854, 15.046], [7.253, 8.268, 14.095], [7.507, 0.634, 16.796], [4.896, 8.603, 12.972], [3.581, 1.91, 14.775], [6.426, 3.192, 17.92], [1.396, 6.054, 14.96], [8.398, 9.64, 16.178], [10.394, 8.967, 14.681], [8.957, 6.258, 14.087], [6.572, 1.461, 15.441]]}, "structure_after_r2SCAN": {"cell_angstrom": [10.5, 10.5, 29.0], "elements": "O O Si O O Si O Si Si O O O Si O O O O O O O O O O Si O O O O O Si Si O Si Si O O O O Si O O O O Si Si O Si Si Si O O Si Si O Si O O O Si O O O Si O Si O O Si O O O Si O O Hf O O O Hf O Hf O O O O O O Hf O O Hf O O O O O Hf O Hf O Hf O Hf O Hf Hf O Hf Hf Hf O Hf O O Hf O O Hf O Hf O Hf O O O O O O O O Hf Hf O Hf O O O O Hf O Hf O O O O Te Ti Ti O Ti O O Ti O O Ti O Te O Ti O O O O O O O O", "tags": "101110010000011110111100011001100101111000100010100000101101001000011010121221211211122112111121122211222212222121212122112212211112111222211212111111111111111111111111", "positions_angstrom": [[6.986, 7.797, 11.408], [4.267, 9.809, 8.629], [1.26, 3.924, 10.715], [9.76, 3.459, 13.735], [5.606, 3.145, 12.512], [1.011, 0.326, 6.582], [6.202, 9.382, 6.708], [8.424, 0.102, 11.856], [4.406, 6.244, 7.05], [1.91, 1.123, 5.48], [3.037, 5.492, 7.441], [6.726, 3.792, 5.021], [10.164, 8.204, 6.469], [1.262, 6.784, 9.671], [0.195, 1.153, 10.37], [2.929, 7.304, 19.285], [7.938, 4.622, 12.076], [7.624, 4.59, 7.439], [2.93, 9.698, 18.626], [7.02, 10.186, 12.576], [3.004, 1.326, 9.758], [2.153, 9.684, 10.48], [8.337, 10.475, 7.699], [10.288, 6.881, 9.01], [7.386, 8.302, 8.747], [1.871, 4.01, 9.207], [8.545, 9.702, 10.516], [5.408, 3.419, 7.302], [9.9, 5.67, 8.004], [3.673, 8.316, 18.172], [6.596, 8.617, 12.792], [10.489, 1.35, 7.287], [3.357, 1.663, 6.007], [1.651, 6.781, 11.236], [8.288, 2.269, 6.367], [10.141, 3.663, 10.585], [3.199, 7.094, 11.638], [1.421, 5.237, 11.648], [8.017, 8.212, 10.214], [9.252, 4.658, 5.517], [2.946, 2.609, 7.288], [0.332, 9.541, 5.856], [5.396, 3.709, 15.936], [2.288, 4.052, 7.616], [7.985, 3.82, 6.049], [8.599, 2.178, 9.003], [9.469, 2.212, 10.372], [4.647, 9.438, 7.088], [2.825, 10.324, 9.145], [0.233, 6.815, 5.834], [1.908, 10.267, 7.806], [6.268, 4.406, 8.292], [8.918, 1.454, 7.605], [4.84, 5.424, 5.684], [10.36, 2.854, 15.125], [10.433, 8.205, 8.083], [9.719, 10.186, 12.708], [6.425, 3.917, 9.85], [7.622, 9.087, 7.362], [9.146, 7.051, 10.141], [4.16, 0.255, 6.235], [5.475, 5.844, 8.259], [8.604, 4.591, 13.602], [4.175, 7.852, 6.841], [10.364, 5.351, 6.472], [8.543, 8.26, 6.309], [1.026, 4.237, 6.615], [3.745, 7.496, 13.129], [4.164, 6.192, 14.01], [4.233, 2.712, 5.091], [8.431, 1.69, 11.527], [5.255, 3.833, 5.706], [5.986, 3.802, 20.124], [6.998, 0.299, 23.79], [10.064, 3.392, 18.486], [7.001, 3.798, 23.8], [1.747, 0.297, 23.791], [9.378, 0.952, 17.204], [3.042, 9.039, 23.422], [8.02, 7.542, 19.213], [6.885, 5.69, 19.678], [9.768, 2.046, 22.031], [5.833, 0.272, 20.303], [7.954, 6.45, 16.415], [10.485, 1.218, 15.031], [9.439, 7.298, 23.843], [7.046, 5.545, 21.838], [7.327, 4.472, 16.664], [3.191, 4.634, 16.722], [7.043, 9.048, 21.833], [1.863, 5.602, 19.734], [5.92, 5.348, 17.955], [0.946, 0.44, 20.191], [5.722, 7.203, 20.274], [7.047, 2.055, 21.836], [3.142, 7.745, 16.762], [4.598, 3.701, 17.973], [1.795, 5.543, 21.838], [3.045, 2.042, 23.424], [6.999, 7.3, 23.792], [6.547, 8.984, 19.585], [0.55, 5.365, 18.256], [8.294, 9.045, 23.417], [4.515, 9.041, 22.031], [0.381, 0.296, 22.317], [8.295, 2.045, 23.421], [7.381, 4.136, 14.583], [8.295, 5.545, 23.424], [3.043, 5.54, 23.426], [0.38, 7.295, 22.318], [4.188, 7.292, 23.849], [5.648, 2.434, 14.49], [4.193, 3.791, 23.85], [0.708, 3.752, 20.213], [5.629, 7.293, 22.321], [0.378, 7.26, 20.084], [4.517, 5.543, 22.038], [1.379, 9.118, 19.642], [1.746, 7.292, 23.794], [0.384, 3.796, 22.321], [1.515, 3.028, 15.099], [2.251, 2.152, 19.645], [9.439, 0.293, 23.842], [9.766, 9.047, 22.025], [5.245, 8.572, 18.166], [4.187, 0.287, 23.844], [1.797, 2.052, 21.837], [4.018, 1.953, 18.699], [1.777, 10.203, 15.911], [1.844, 0.353, 13.059], [1.644, 7.623, 15.56], [5.634, 3.795, 22.325], [0.636, 7.769, 12.024], [6.885, 1.943, 19.622], [8.768, 2.358, 19.529], [4.52, 2.045, 22.037], [1.793, 9.044, 21.835], [9.443, 3.794, 23.844], [5.629, 0.293, 22.319], [8.52, 5.017, 18.532], [9.687, 6.886, 18.222], [1.75, 3.795, 23.799], [10.667, 9.004, 17.994], [9.767, 5.546, 22.034], [10.338, 7.1, 16.357], [6.12, 4.658, 11.591], [2.079, 1.099, 14.776], [8.768, 7.414, 15.133], [1.163, 2.3, 18.067], [10.379, 10.158, 16.418], [3.191, 4.192, 19.434], [2.517, 8.315, 13.836], [1.841, 1.025, 11.149], [1.966, 2.798, 11.634], [9.497, 3.522, 16.372], [0.724, 9.245, 13.038], [7.236, 0.047, 18.383], [3.051, 4.597, 14.855], [7.387, 8.028, 14.047], [7.744, 0.358, 16.701], [5.004, 8.493, 12.967], [3.846, 1.607, 14.688], [6.709, 2.81, 17.781], [1.618, 5.78, 14.841], [8.627, 9.366, 16.105], [10.56, 8.745, 14.667], [9.181, 6.041, 13.969], [6.859, 1.18, 15.303]]}, "run_times": ["melt and quench of 2 cells with the learned potential PET-MAD, 64 runs (168 atoms): 2,744 to 5,994 s each on 4 vCPUs (AMD EPYC, Intel Xeon).", "r²SCAN relaxation, 128 runs (168 atoms): 97 to 1,153 s each on 16 vCPUs (AMD EPYC, Intel Xeon).", "HSE06 single point, 4 runs (168 atoms): 422 to 689 s each on 16 vCPUs (AMD EPYC, Intel Xeon)."]}